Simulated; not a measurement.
{"formula": "Ba4CoOs2O12", "space_group": "R-3m", "property": "plasma frequency and Fermi velocity", "method": {"name": "r²SCAN+U (U = 2.3 eV on Co)", "program": "The DFT code and BoltzTraP2 26.3.1", "known_error": "In our tests on 28 metals, its plasma frequencies missed the measured ones by 13% in the median and were mostly too high, most of all in the magnets Fe and FeSn, at 1.7 and 2.6 times the measured."}, "notes": ["BoltzTraP2 interpolated the bands from 663 irreducible k-points. The sums over the Fermi surface are at 300 K, without spin–orbit coupling. The plasma frequency is Drude's, unscreened. All electrons are taken to have one mean free path λ, which isn't calculated. Correlations that make electrons heavier are left out.", "These figures depend on the U, and this method can leave a real Mott insulator metallic.", "These are the figures of the magnetic order that is given, and can change much with that order.", "The remaining notes are on the crystal's structure and ground state.", "The magnetic orders were compared without spin–orbit coupling, which is strong on Os, and can change which is lowest.", "r²SCAN+U can choose the wrong magnetic order, or give one to a crystal that really has none."], "caution": "Some of these results are doubtful; see the notes after them.", "structure": {"cell": {"a": 5.706, "c": 27.676}, "sites": [["Ba", "6c", 0, 0, 0.1309], ["Ba", "6c", 0, 0, 0.2914], ["Co", "3a", 0, 0, 0], ["Os", "6c", 0, 0, 0.4189], ["O", "18h", 0.1566, 0.8434, 0.4548], ["O", "18h", 0.1582, 0.8418, 0.6229]], "relaxed_in": "r²SCAN+U (U = 2.3 eV on Co)", "starting_structure": "a calculated one from the Open Quantum Materials Database"}, "values": {"plasma_frequency_eV": 0.61, "rms_fermi_velocity_1e5_m_per_s": 0.91, "resistivity_times_mean_free_path_1e-16_ohm_m2": 130, "lowest_plasma_frequency_eV": 0.59, "highest_plasma_frequency_eV": 0.66, "resistivity_times_mean_free_path_along_best_axis_1e-16_ohm_m2": 114, "resistivity_times_mean_free_path_along_worst_axis_1e-16_ohm_m2": 140, "spin_polarisation_of_current_percent": -100}, "ground_state": {"method": "r²SCAN+U", "program": "dft", "energy_above_hull_meV_per_atom": 0, "magnetic_order": "ferrimagnetic", "kind_of_order_is_decided_in_this_method": false}, "notes_on_the_results": {"notes": ["The plasma frequency is 0.59 eV in the ab plane and 0.66 along c, with a root mean square of 0.61.", "The resistivity times λ is 140 × 10⁻¹⁶ Ω m² in the ab plane and 114 along c, with a harmonic mean of 130.", "The mean plasma frequency is 0.00 eV for the majority spin and 0.61 eV for the minority spin, which add in squares. In these sums the two spins have 0.00 and 0.23 states per eV and atom. With one relaxation time, the current's spin polarisation is 100%, in favour of the minority spin.", "In this method it has few carriers, whose number rests on a slight overlap of the bands, so these figures are only rough.", "The remaining notes are on the crystal's structure and ground state.", "The magnetic order is undecided, since the lowest states are too close to rank with confidence.", "The Co and Os ions lie on a symmetry axis and, by a rough count from the net moment, may have their d level partly filled. Uniform strains that split it led to no clearly lower state, but only parallel spins, which gained nothing by it, were started from a Jahn–Teller distortion that alternates from ion to ion. So r²SCAN+U could have missed a gap that needs such a distortion, or an order of the orbitals or charges.", "The crystal comes out as a metal with its U, which suits insulators: a U favours moments, and an order of charges or orbitals that would open a gap can be missed."]}, "run_times": {"this_property": ["r²SCAN+U single point with band energies, 8 runs (19 atoms, 392 k-points, spin-polarised): from 33 s (bands at 35 k-points) to 2.4 min (bands at 320 k-points) on 16 vCPUs (Intel Xeon), summing to 10 min.", "BoltzTraP2, band interpolation and Boltzmann transport, 4 runs (19 atoms, 8 bands): from 4 s (35 irreducible k-points) to 6 s (663 irreducible k-points) on 4 vCPUs (AMD EPYC), summing to 19 s.", "Together these used 2.7 vCPU-hours."]}}